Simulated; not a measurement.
{"material": "amorphous Zn₀.₈Si₀.₂O₀.₇₃N₀.₃₁ on GaN", "family": "amorphous insulators on GaN and silicon carbide", "design": {"channel": "GaN", "host": "Zn", "guest": "Si", "share": 0.2, "nitrogen": 0.3}, "what": "one periodic stack of amorphous Zn₀.₈Si₀.₂O₀.₇₃N₀.₃₁ and GaN(0001), with two interfaces", "formula": "Ga120Zn60H18N146O60Si15", "method": "Quenched from the melt with the learned potential PET-MAD, and partly relaxed in r²SCAN with the channel's inner planes held. The barriers use this stack's line-up, HSE06 edges for the channel, and dielectric-dependent PBE0 edges for the vibrating glass. The channel is two mirrored halves, whose backs are capped with hydrogen and face each other across a gap.", "check_against_measurements": {"summary": "Barriers for holes were compared with 18 photoemission values from three groups, mostly of simple oxides on GaN. A change of insulator within one group's values was 0.63 eV off, against 1.03 eV for predicting no change, but among the metal oxides alone it was hardly better than predicting no change. Barriers for electrons failed the same check (1.6 eV off, no better than no change), and oxynitrides, the interface's own dipole and the other properties are unchecked.", "properties": {"barrier for holes": {"bar": "missed, with an error in a change of 0.63 eV, where 0.5 was allowed and predicting no change gives 1.03", "least_change_taken_as_resolved": "0.65 eV"}}, "failed": {"barrier for electrons": "an error in a change of 1.63 eV, against a bar of 0.50 and 1.60 for predicting no change"}}, "known_limit": "Against 12 measured cases on GaN and SiC, ten of this method's conduction edges were within about 0.8 eV, as often high as low. MgO's was about 3 eV too low, and that of an oxide of Al and Ti 1.5 eV too high. So a change in the barrier for electrons between insulators was no better than predicting none.", "caveats": ["By our own rule, a cell is partly crystallised if its cations' strongest Bragg peak is over half a perfect crystal's. Glassy ones have 0.15 to 0.4 of it, and some lie between.", "The hybrid's gaps of these glasses can miss those of real films by about 2 eV either way. Silica's is 9.9 eV against a measured 8.9 (Afanas'ev and Stesmans, 2000), and MgO's barriers on GaN are 2.3 eV for holes and 0.1 for electrons, against a measured 1.2 and 2.8 (Supardan and colleagues, 2019)."], "against_photoemission": "This very pair wasn't compared. In the check's ZnO on GaN, the barrier for holes is 0.71 eV below one group's measured value. Nitrogen moves the valence edge, and this design may miss by another amount.", "quench_ps": 14.4, "partly_crystallised": false, "strongest_bragg_peak_of_the_cations": 0.132, "barriers_ev": {"electrons": 0.546, "holes": -0.36}, "r2scan_gap_at_one_k_point_ev": 1.207, "largest_force_left_ev_angstrom": 0.104, "structure_from_learned_potential": {"lattice_angstrom": [[9.567, 5.524, 0.0], [-9.567, 5.524, 0.0], [0.0, 0.0, 50.571]], "sites_fractional": [["Ga", 0.9986, 0.4989, 0.5576], ["Ga", 0.1643, 0.8371, 0.5542], ["Ga", 0.9903, 0.9973, 0.5576], ["Ga", 0.1684, 0.3371, 0.5572], ["Ga", 0.3321, 0.6682, 0.5552], ["Ga", 0.3313, 0.1668, 0.5555], ["Ga", 0.5017, 0.501, 0.5535], ["Ga", 0.6647, 0.8277, 0.5513], ["Ga", 0.4995, 0.9988, 0.5526], ["Ga", 0.6688, 0.3372, 0.5507], ["Ga", 0.8343, 0.6658, 0.5529], ["Ga", 0.8368, 0.1691, 0.5545], ["N", 0.1645, 0.6684, 0.543], ["N", 0.3323, 0.0024, 0.5419], ["N", 0.1609, 0.164, 0.5448], ["N", 0.3348, 0.502, 0.5427], ["N", 0.4993, 0.8316, 0.5414], ["N", 0.4959, 0.3309, 0.5414], ["N", 0.6668, 0.6628, 0.5402], ["N", 0.8308, 0.9998, 0.5421], ["N", 0.669, 0.1678, 0.5421], ["N", 0.8379, 0.5022, 0.541], ["N", 0.9978, 0.8376, 0.5425], ["N", 0.0034, 0.3358, 0.5427], ["Ga", 0.1658, 0.6663, 0.5041], ["Ga", 0.3327, 0.0005, 0.5033], ["Ga", 0.1653, 0.1663, 0.5046], ["Ga", 0.3331, 0.5002, 0.5038], ["Ga", 0.4991, 0.8323, 0.5029], ["Ga", 0.4985, 0.3327, 0.5029], ["Ga", 0.6665, 0.6654, 0.5023], ["Ga", 0.8342, 0.0006, 0.5033], ["Ga", 0.6676, 0.1665, 0.503], ["Ga", 0.8356, 0.5011, 0.5028], ["Ga", 0.9999, 0.8346, 0.5035], ["Ga", 0.0013, 0.3348, 0.5041], ["N", 0.0, 0.5, 0.4908], ["N", 0.1667, 0.8333, 0.4908], ["N", 0.0, 0.0, 0.4908], ["N", 0.1667, 0.3333, 0.4908], ["N", 0.3333, 0.6667, 0.4908], ["N", 0.3333, 0.1667, 0.4908], ["N", 0.5, 0.5, 0.4908], ["N", 0.6667, 0.8333, 0.4908], ["N", 0.5, 0.0, 0.4908], ["N", 0.6667, 0.3333, 0.4908], ["N", 0.8333, 0.6667, 0.4908], ["N", 0.8333, 0.1667, 0.4908], ["Ga", 0.0, 0.5, 0.4521], ["Ga", 0.1667, 0.8333, 0.4521], ["Ga", 0.0, 0.0, 0.4521], ["Ga", 0.1667, 0.3333, 0.4521], ["Ga", 0.3333, 0.6667, 0.4521], ["Ga", 0.3333, 0.1667, 0.4521], ["Ga", 0.5, 0.5, 0.4521], ["Ga", 0.6667, 0.8333, 0.4521], ["Ga", 0.5, 0.0, 0.4521], ["Ga", 0.6667, 0.3333, 0.4521], ["Ga", 0.8333, 0.6667, 0.4521], ["Ga", 0.8333, 0.1667, 0.4521], ["N", 0.1667, 0.6667, 0.4394], ["N", 0.3333, 1.0, 0.4394], ["N", 0.1667, 0.1667, 0.4394], ["N", 0.3333, 0.5, 0.4394], ["N", 0.5, 0.8333, 0.4394], ["N", 0.5, 0.3333, 0.4394], ["N", 0.6667, 0.6667, 0.4394], ["N", 0.8333, 1.0, 0.4394], ["N", 0.6667, 0.1667, 0.4394], ["N", 0.8333, 0.5, 0.4394], ["N", 0.0, 0.8333, 0.4394], ["N", 1.0, 0.3333, 0.4394], ["Ga", 0.1667, 0.6667, 0.4007], ["Ga", 0.3333, 1.0, 0.4007], ["Ga", 0.1667, 0.1667, 0.4007], ["Ga", 0.3333, 0.5, 0.4007], ["Ga", 0.5, 0.8333, 0.4007], ["Ga", 0.5, 0.3333, 0.4007], ["Ga", 0.6667, 0.6667, 0.4007], ["Ga", 0.8333, 1.0, 0.4007], ["Ga", 0.6667, 0.1667, 0.4007], ["Ga", 0.8333, 0.5, 0.4007], ["Ga", 0.0, 0.8333, 0.4007], ["Ga", 1.0, 0.3333, 0.4007], ["N", 0.0, 0.5, 0.3881], ["N", 0.1667, 0.8333, 0.3881], ["N", 0.0, 0.0, 0.3881], ["N", 0.1667, 0.3333, 0.3881], ["N", 0.3333, 0.6667, 0.3881], ["N", 0.3333, 0.1667, 0.3881], ["N", 0.5, 0.5, 0.3881], ["N", 0.6667, 0.8333, 0.3881], ["N", 0.5, 0.0, 0.3881], ["N", 0.6667, 0.3333, 0.3881], ["N", 0.8333, 0.6667, 0.3881], ["N", 0.8333, 0.1667, 0.3881], ["Ga", 0.0, 0.5, 0.3494], ["Ga", 0.1667, 0.8333, 0.3494], ["Ga", 0.0, 0.0, 0.3494], ["Ga", 0.1667, 0.3333, 0.3494], ["Ga", 0.3333, 0.6667, 0.3494], ["Ga", 0.3333, 0.1667, 0.3494], ["Ga", 0.5, 0.5, 0.3494], ["Ga", 0.6667, 0.8333, 0.3494], ["Ga", 0.5, 0.0, 0.3494], ["Ga", 0.6667, 0.3333, 0.3494], ["Ga", 0.8333, 0.6667, 0.3494], ["Ga", 0.8333, 0.1667, 0.3494], ["N", 0.1667, 0.6667, 0.3367], ["N", 0.3333, 1.0, 0.3367], ["N", 0.1667, 0.1667, 0.3367], ["N", 0.3333, 0.5, 0.3367], ["N", 0.5, 0.8333, 0.3367], ["N", 0.5, 0.3333, 0.3367], ["N", 0.6667, 0.6667, 0.3367], ["N", 0.8333, 1.0, 0.3367], ["N", 0.6667, 0.1667, 0.3367], ["N", 0.8333, 0.5, 0.3367], ["N", 0.0, 0.8333, 0.3367], ["N", 1.0, 0.3333, 0.3367], ["H", 0.3333, 1.0, 0.3166], ["H", 0.1667, 0.1667, 0.3166], ["H", 0.3333, 0.5, 0.3166], ["H", 0.5, 0.8333, 0.3166], ["H", 0.6667, 0.6667, 0.3166], ["H", 0.6667, 0.1667, 0.3166], ["H", 0.8333, 0.5, 0.3166], ["H", 0.0, 0.8333, 0.3166], ["H", 1.0, 0.3333, 0.3166], ["Ga", 0.9945, 0.4934, 0.0003], ["Ga", 0.1621, 0.8239, 0.9977], ["Ga", 0.0, 0.0042, 0.9963], ["Ga", 0.1666, 0.3305, 0.0008], ["Ga", 0.3341, 0.6665, 0.002], ["Ga", 0.333, 0.1619, 0.001], ["Ga", 0.5008, 0.4967, 0.0024], ["Ga", 0.6661, 0.8315, 0.0022], ["Ga", 0.5012, 0.9997, 0.0026], ["Ga", 0.667, 0.3349, 0.0005], ["Ga", 0.8333, 0.6655, 0.9996], ["Ga", 0.8317, 0.1644, 0.0022], ["N", 0.1631, 0.6608, 0.0125], ["N", 0.3301, 0.9927, 0.0124], ["N", 0.165, 0.1634, 0.0126], ["N", 0.3346, 0.4985, 0.013], ["N", 0.5009, 0.8323, 0.014], ["N", 0.4989, 0.3301, 0.0134], ["N", 0.6668, 0.6655, 0.0127], ["N", 0.834, 0.998, 0.0126], ["N", 0.6668, 0.1692, 0.0132], ["N", 0.8332, 0.5013, 0.013], ["N", 0.9986, 0.8344, 0.0106], ["N", 0.9991, 0.3291, 0.0131], ["Ga", 0.1657, 0.6665, 0.0512], ["Ga", 0.332, 0.9984, 0.0513], ["Ga", 0.1657, 0.1655, 0.0511], ["Ga", 0.3332, 0.4995, 0.0518], ["Ga", 0.5001, 0.8331, 0.0524], ["Ga", 0.4997, 0.3323, 0.0519], ["Ga", 0.6675, 0.6667, 0.0518], ["Ga", 0.8349, 0.9999, 0.0515], ["Ga", 0.6669, 0.1676, 0.0519], ["Ga", 0.8337, 0.5006, 0.0515], ["Ga", 0.0004, 0.8343, 0.0502], ["Ga", 0.0004, 0.3334, 0.0517], ["N", 0.0, 0.5, 0.064], ["N", 0.1667, 0.8333, 0.064], ["N", 0.0, 0.0, 0.064], ["N", 0.1667, 0.3333, 0.064], ["N", 0.3333, 0.6667, 0.064], ["N", 0.3333, 0.1667, 0.064], ["N", 0.5, 0.5, 0.064], ["N", 0.6667, 0.8333, 0.064], ["N", 0.5, 0.0, 0.064], ["N", 0.6667, 0.3333, 0.064], ["N", 0.8333, 0.6667, 0.064], ["N", 0.8333, 0.1667, 0.064], ["Ga", 0.0, 0.5, 0.1027], ["Ga", 0.1667, 0.8333, 0.1027], ["Ga", 0.0, 0.0, 0.1027], ["Ga", 0.1667, 0.3333, 0.1027], ["Ga", 0.3333, 0.6667, 0.1027], ["Ga", 0.3333, 0.1667, 0.1027], ["Ga", 0.5, 0.5, 0.1027], ["Ga", 0.6667, 0.8333, 0.1027], ["Ga", 0.5, 0.0, 0.1027], ["Ga", 0.6667, 0.3333, 0.1027], ["Ga", 0.8333, 0.6667, 0.1027], ["Ga", 0.8333, 0.1667, 0.1027], ["N", 0.1667, 0.6667, 0.1154], ["N", 0.3333, 1.0, 0.1154], ["N", 0.1667, 0.1667, 0.1154], ["N", 0.3333, 0.5, 0.1154], ["N", 0.5, 0.8333, 0.1154], ["N", 0.5, 0.3333, 0.1154], ["N", 0.6667, 0.6667, 0.1154], ["N", 0.8333, 1.0, 0.1154], ["N", 0.6667, 0.1667, 0.1154], ["N", 0.8333, 0.5, 0.1154], ["N", 0.0, 0.8333, 0.1154], ["N", 1.0, 0.3333, 0.1154], ["Ga", 0.1667, 0.6667, 0.1541], ["Ga", 0.3333, 1.0, 0.1541], ["Ga", 0.1667, 0.1667, 0.1541], ["Ga", 0.3333, 0.5, 0.1541], ["Ga", 0.5, 0.8333, 0.1541], ["Ga", 0.5, 0.3333, 0.1541], ["Ga", 0.6667, 0.6667, 0.1541], ["Ga", 0.8333, 1.0, 0.1541], ["Ga", 0.6667, 0.1667, 0.1541], ["Ga", 0.8333, 0.5, 0.1541], ["Ga", 0.0, 0.8333, 0.1541], ["Ga", 1.0, 0.3333, 0.1541], ["N", 0.0, 0.5, 0.1667], ["N", 0.1667, 0.8333, 0.1667], ["N", 0.0, 0.0, 0.1667], ["N", 0.1667, 0.3333, 0.1667], ["N", 0.3333, 0.6667, 0.1667], ["N", 0.3333, 0.1667, 0.1667], ["N", 0.5, 0.5, 0.1667], ["N", 0.6667, 0.8333, 0.1667], ["N", 0.5, 0.0, 0.1667], ["N", 0.6667, 0.3333, 0.1667], ["N", 0.8333, 0.6667, 0.1667], ["N", 0.8333, 0.1667, 0.1667], ["Ga", 0.0, 0.5, 0.2054], ["Ga", 0.1667, 0.8333, 0.2054], ["Ga", 0.0, 0.0, 0.2054], ["Ga", 0.1667, 0.3333, 0.2054], ["Ga", 0.3333, 0.6667, 0.2054], ["Ga", 0.3333, 0.1667, 0.2054], ["Ga", 0.5, 0.5, 0.2054], ["Ga", 0.6667, 0.8333, 0.2054], ["Ga", 0.5, 0.0, 0.2054], ["Ga", 0.6667, 0.3333, 0.2054], ["Ga", 0.8333, 0.6667, 0.2054], ["Ga", 0.8333, 0.1667, 0.2054], ["N", 0.1667, 0.6667, 0.2181], ["N", 0.3333, 1.0, 0.2181], ["N", 0.1667, 0.1667, 0.2181], ["N", 0.3333, 0.5, 0.2181], ["N", 0.5, 0.8333, 0.2181], ["N", 0.5, 0.3333, 0.2181], ["N", 0.6667, 0.6667, 0.2181], ["N", 0.8333, 1.0, 0.2181], ["N", 0.6667, 0.1667, 0.2181], ["N", 0.8333, 0.5, 0.2181], ["N", 0.0, 0.8333, 0.2181], ["N", 1.0, 0.3333, 0.2181], ["H", 0.3333, 1.0, 0.2383], ["H", 0.1667, 0.1667, 0.2383], ["H", 0.3333, 0.5, 0.2383], ["H", 0.5, 0.8333, 0.2383], ["H", 0.6667, 0.6667, 0.2383], ["H", 0.6667, 0.1667, 0.2383], ["H", 0.8333, 0.5, 0.2383], ["H", 0.0, 0.8333, 0.2383], ["H", 1.0, 0.3333, 0.2383], ["O", 0.7276, 0.2308, 0.7095], ["O", 0.6751, 0.9923, 0.9221], ["N", 0.0545, 0.7258, 0.6449], ["O", 0.4547, 0.0965, 0.7233], ["Si", 0.6463, 0.7006, 0.8112], ["Zn", 0.1648, 0.9917, 0.9536], ["Zn", 0.8274, 0.339, 0.8498], ["N", 0.2527, 0.2852, 0.8277], ["Si", 0.5575, 0.9534, 0.8985], ["Zn", 0.0518, 0.1002, 0.6654], ["Zn", 0.3507, 0.3532, 0.6091], ["Zn", 0.8853, 0.3075, 0.9418], ["O", 0.6513, 0.4807, 0.9198], ["O", 0.8022, 0.1352, 0.9647], ["Zn", 0.6417, 0.8043, 0.7505], ["Zn", 0.0007, 0.6638, 0.6086], ["N", 0.1336, 0.5638, 0.9174], ["O", 0.2543, 0.8138, 0.6907], ["Zn", 0.9702, 0.8774, 0.8866], ["N", 0.8963, 0.2069, 0.844], ["O", 0.627, 0.68, 0.7775], ["O", 0.34, 0.1735, 0.5936], ["Zn", 0.064, 0.6588, 0.8676], ["Zn", 0.9363, 0.9609, 0.714], ["Zn", 0.9093, 0.2349, 0.6738], ["Zn", 0.2508, 0.4258, 0.6617], ["O", 0.3167, 0.1799, 0.7627], ["Zn", 0.2835, 0.7315, 0.6595], ["O", 0.3465, 0.673, 0.9652], ["N", 0.5016, 0.6583, 0.8285], ["Zn", 0.3069, 0.8418, 0.6055], ["N", 0.2748, 0.004, 0.8082], ["O", 0.3346, 0.1595, 0.9647], ["Zn", 0.0573, 0.1881, 0.9363], ["N", 0.3461, 0.0746, 0.8669], ["Zn", 0.1727, 0.5088, 0.9513], ["Zn", 0.918, 0.8839, 0.781], ["Zn", 0.3889, 0.8839, 0.7211], ["O", 0.5299, 0.4914, 0.5909], ["N", 0.0274, 0.04, 0.8663], ["Zn", 0.7969, 0.4105, 0.7251], ["N", 0.6608, 0.5937, 0.6915], ["Zn", 0.9214, 0.7855, 0.6538], ["O", 0.5979, 0.0981, 0.8838], ["Zn", 0.0806, 0.7469, 0.7135], ["O", 0.6636, 0.8445, 0.9634], ["N", 0.1913, 0.0628, 0.6494], ["O", 0.0213, 0.0712, 0.7957], ["O", 0.7595, 0.7593, 0.635], ["N", 0.9953, 0.4968, 0.595], ["Zn", 0.6208, 0.7206, 0.8958], ["O", 0.5424, 0.2444, 0.8003], ["Zn", 0.9392, 0.9842, 0.8327], ["O", 0.8648, 0.0524, 0.6881], ["O", 0.5267, 0.0549, 0.8329], ["Si", 0.5194, 0.1369, 0.8605], ["O", 0.5558, 0.0275, 0.6818], ["Zn", 0.3485, 0.8575, 0.9492], ["Zn", 0.5086, 0.2807, 0.7608], ["Si", 0.3392, 0.4338, 0.8963], ["O", 0.8031, 0.7943, 0.9075], ["O", 0.6785, 0.4791, 0.6322], ["N", 0.6362, 0.3137, 0.8578], ["O", 0.6734, 0.3612, 0.5875], ["O", 0.3381, 0.382, 0.7136], ["O", 0.1447, 0.1084, 0.7103], ["Zn", 0.5988, 0.4033, 0.8862], ["Zn", 0.5987, 0.0281, 0.6454], ["O", 0.2026, 0.4303, 0.8808], ["O", 0.5296, 0.9895, 0.9658], ["Si", 0.7958, 0.7962, 0.6037], ["O", 0.8557, 0.9331, 0.7488], ["O", 0.9833, 0.4664, 0.9643], ["N", 0.7014, 0.4112, 0.7563], ["O", 0.0773, 0.7894, 0.8975], ["Zn", 0.3895, 0.468, 0.8338], ["Zn", 0.4349, 0.7602, 0.8468], ["O", 0.9782, 0.4626, 0.8743], ["N", 0.3973, 0.8792, 0.9123], ["N", 0.9681, 0.2641, 0.9113], ["Zn", 0.721, 0.5734, 0.7721], ["O", 0.8629, 0.1757, 0.5912], ["Zn", 0.4881, 0.649, 0.9471], ["Si", 0.1731, 0.2709, 0.7149], ["Zn", 0.6305, 0.0399, 0.759], ["Zn", 0.9484, 0.1479, 0.7635], ["Zn", 0.2784, 0.9256, 0.8919], ["O", 0.4908, 0.9901, 0.5889], ["O", 0.6748, 0.3667, 0.9645], ["Zn", 0.8541, 0.8421, 0.9431], ["N", 0.5627, 0.8945, 0.7322], ["O", 0.2077, 0.8659, 0.7403], ["O", 0.8699, 0.4718, 0.8136], ["Si", 0.6684, 0.4953, 0.9508], ["O", 0.8734, 0.3633, 0.6554], ["O", 0.5762, 0.8528, 0.8773], ["O", 0.4013, 0.4105, 0.6469], ["Zn", 0.2345, 0.1567, 0.8571], ["Si", 0.8271, 0.6512, 0.6974], ["Zn", 0.9933, 0.5535, 0.6645], ["O", 0.9963, 0.7252, 0.8381], ["O", 0.1551, 0.8562, 0.5914], ["Zn", 0.2299, 0.1625, 0.7973], ["Zn", 0.1479, 0.0148, 0.6116], ["O", 0.2687, 0.3007, 0.9164], ["Zn", 0.3659, 0.2112, 0.6608], ["O", 0.3392, 0.6868, 0.5918], ["Zn", 0.2668, 0.0699, 0.731], ["O", 0.6492, 0.2013, 0.6279], ["O", 0.7973, 0.6487, 0.9618], ["Zn", 0.9355, 0.1436, 0.879], ["N", 0.8165, 0.6596, 0.5912], ["Si", 0.0653, 0.427, 0.8962], ["Zn", 0.0744, 0.6902, 0.9315], ["Si", 0.6673, 0.9914, 0.9538], ["Zn", 0.1806, 0.9012, 0.666], ["Zn", 0.0811, 0.2742, 0.8321], ["Zn", 0.7841, 0.3387, 0.7822], ["N", 0.1676, 0.8235, 0.9601], ["N", 0.794, 0.1699, 0.7777], ["N", 0.7128, 0.5894, 0.817], ["O", 0.5225, 0.4974, 0.9636], ["Zn", 0.6836, 0.3378, 0.6558], ["O", 0.189, 0.5432, 0.6482], ["Zn", 0.6894, 0.988, 0.7039], ["Si", 0.8767, 0.076, 0.6137], ["N", 0.5318, 0.2713, 0.6811], ["Si", 0.8874, 0.6302, 0.8147], ["O", 0.7736, 0.8638, 0.8132], ["O", 0.9794, 0.1713, 0.6371], ["O", 0.1122, 0.2954, 0.6856], ["Si", 0.4546, 0.0748, 0.8053], ["N", 0.4373, 0.5969, 0.9106], ["Zn", 0.6192, 0.3971, 0.8259], ["O", 0.1819, 0.3452, 0.9641], ["Zn", 0.7996, 0.1241, 0.8129], ["O", 0.6621, 0.7914, 0.588], ["O", 0.9344, 0.7174, 0.7862], ["N", 0.9515, 0.8205, 0.6933], ["O", 0.2697, 0.7614, 0.858], ["N", 0.9168, 0.566, 0.7036], ["Si", 0.6758, 0.498, 0.6008], ["N", 0.9398, 0.9671, 0.5981], ["O", 0.4349, 0.4157, 0.8741], ["Zn", 0.5101, 0.1659, 0.6026], ["Zn", 0.2386, 0.9097, 0.7756], ["Zn", 0.6056, 0.5733, 0.6545], ["O", 0.4224, 0.8568, 0.6359], ["N", 0.004, 0.0152, 0.9575], ["Zn", 0.5385, 0.8423, 0.6062], ["Zn", 0.8476, 0.3306, 0.6129], ["O", 0.7204, 0.978, 0.6258], ["Zn", 0.5103, 0.4149, 0.7016], ["Zn", 0.1694, 0.5113, 0.6084], ["Zn", 0.3209, 0.6844, 0.9035], ["O", 0.0822, 0.2717, 0.7392], ["Zn", 0.3452, 0.3223, 0.9506], ["Si", 0.5663, 0.1599, 0.6988], ["O", 0.1998, 0.3625, 0.5933], ["Zn", 0.2306, 0.8935, 0.839], ["O", 0.4662, 0.9895, 0.7805]]}, "structure_after_r2scan": {"lattice_angstrom": [[9.567, 5.524, 0.0], [-9.567, 5.524, 0.0], [0.0, 0.0, 50.571]], "sites_fractional": [["Ga", 0.9994, 0.4985, 0.5585], ["Ga", 0.1645, 0.8377, 0.5547], ["Ga", 0.9898, 0.9968, 0.5578], ["Ga", 0.1691, 0.3378, 0.5577], ["Ga", 0.3323, 0.6687, 0.5559], ["Ga", 0.3318, 0.1673, 0.5562], ["Ga", 0.5017, 0.5012, 0.554], ["Ga", 0.6643, 0.8279, 0.5516], ["Ga", 0.4992, 0.9995, 0.5531], ["Ga", 0.6688, 0.3375, 0.5511], ["Ga", 0.8343, 0.6656, 0.5532], ["Ga", 0.8359, 0.169, 0.554], ["N", 0.1648, 0.6688, 0.5433], ["N", 0.3322, 0.0029, 0.5419], ["N", 0.1612, 0.1643, 0.5449], ["N", 0.3356, 0.5029, 0.5428], ["N", 0.4993, 0.8323, 0.5415], ["N", 0.496, 0.3315, 0.5415], ["N", 0.6667, 0.6629, 0.5403], ["N", 0.8306, 0.9994, 0.5419], ["N", 0.6684, 0.1684, 0.5419], ["N", 0.8386, 0.5023, 0.5412], ["N", 0.9977, 0.8374, 0.5424], ["N", 0.0039, 0.3361, 0.5428], ["Ga", 0.1658, 0.6663, 0.5045], ["Ga", 0.3327, 0.0007, 0.5035], ["Ga", 0.1654, 0.1664, 0.505], ["Ga", 0.3333, 0.5004, 0.5041], ["Ga", 0.499, 0.8324, 0.5032], ["Ga", 0.4984, 0.3327, 0.5032], ["Ga", 0.6665, 0.6653, 0.5025], ["Ga", 0.8341, 0.0005, 0.5034], ["Ga", 0.6673, 0.1665, 0.5032], ["Ga", 0.8359, 0.5011, 0.5032], ["Ga", 1.0, 0.8347, 0.5038], ["Ga", 0.0017, 0.3351, 0.5043], ["N", 0.0, 0.5, 0.4908], ["N", 0.1667, 0.8333, 0.4908], ["N", 0.0, 0.0, 0.4908], ["N", 0.1667, 0.3333, 0.4908], ["N", 0.3333, 0.6667, 0.4908], ["N", 0.3333, 0.1667, 0.4908], ["N", 0.5, 0.5, 0.4908], ["N", 0.6667, 0.8333, 0.4908], ["N", 0.5, 0.0, 0.4908], ["N", 0.6667, 0.3333, 0.4908], ["N", 0.8333, 0.6667, 0.4908], ["N", 0.8333, 0.1667, 0.4908], ["Ga", 0.0, 0.5, 0.4521], ["Ga", 0.1667, 0.8333, 0.4521], ["Ga", 0.0, 0.0, 0.4521], ["Ga", 0.1667, 0.3333, 0.4521], ["Ga", 0.3333, 0.6667, 0.4521], ["Ga", 0.3333, 0.1667, 0.4521], ["Ga", 0.5, 0.5, 0.4521], ["Ga", 0.6667, 0.8333, 0.4521], ["Ga", 0.5, 0.0, 0.4521], ["Ga", 0.6667, 0.3333, 0.4521], ["Ga", 0.8333, 0.6667, 0.4521], ["Ga", 0.8333, 0.1667, 0.4521], ["N", 0.1667, 0.6667, 0.4394], ["N", 0.3333, 1.0, 0.4394], ["N", 0.1667, 0.1667, 0.4394], ["N", 0.3333, 0.5, 0.4394], ["N", 0.5, 0.8333, 0.4394], ["N", 0.5, 0.3333, 0.4394], ["N", 0.6667, 0.6667, 0.4394], ["N", 0.8333, 1.0, 0.4394], ["N", 0.6667, 0.1667, 0.4394], ["N", 0.8333, 0.5, 0.4394], ["N", 0.0, 0.8333, 0.4394], ["N", 1.0, 0.3333, 0.4394], ["Ga", 0.1667, 0.6667, 0.4007], ["Ga", 0.3333, 1.0, 0.4007], ["Ga", 0.1667, 0.1667, 0.4007], ["Ga", 0.3333, 0.5, 0.4007], ["Ga", 0.5, 0.8333, 0.4007], ["Ga", 0.5, 0.3333, 0.4007], ["Ga", 0.6667, 0.6667, 0.4007], ["Ga", 0.8333, 1.0, 0.4007], ["Ga", 0.6667, 0.1667, 0.4007], ["Ga", 0.8333, 0.5, 0.4007], ["Ga", 0.0, 0.8333, 0.4007], ["Ga", 1.0, 0.3333, 0.4007], ["N", 0.0, 0.5, 0.3881], ["N", 0.1667, 0.8333, 0.3881], ["N", 0.0, 0.0, 0.3881], ["N", 0.1667, 0.3333, 0.3881], ["N", 0.3333, 0.6667, 0.3881], ["N", 0.3333, 0.1667, 0.3881], ["N", 0.5, 0.5, 0.3881], ["N", 0.6667, 0.8333, 0.3881], ["N", 0.5, 0.0, 0.3881], ["N", 0.6667, 0.3333, 0.3881], ["N", 0.8333, 0.6667, 0.3881], ["N", 0.8333, 0.1667, 0.3881], ["Ga", 0.0, 0.5, 0.3494], ["Ga", 0.1667, 0.8333, 0.3494], ["Ga", 0.0, 0.0, 0.3494], ["Ga", 0.1667, 0.3333, 0.3494], ["Ga", 0.3333, 0.6667, 0.3494], ["Ga", 0.3333, 0.1667, 0.3494], ["Ga", 0.5, 0.5, 0.3494], ["Ga", 0.6667, 0.8333, 0.3494], ["Ga", 0.5, 0.0, 0.3494], ["Ga", 0.6667, 0.3333, 0.3494], ["Ga", 0.8333, 0.6667, 0.3494], ["Ga", 0.8333, 0.1667, 0.3494], ["N", 0.1667, 0.6667, 0.3367], ["N", 0.3333, 1.0, 0.3367], ["N", 0.1667, 0.1667, 0.3367], ["N", 0.3333, 0.5, 0.3367], ["N", 0.5, 0.8333, 0.3367], ["N", 0.5, 0.3333, 0.3367], ["N", 0.6667, 0.6667, 0.3367], ["N", 0.8333, 1.0, 0.3367], ["N", 0.6667, 0.1667, 0.3367], ["N", 0.8333, 0.5, 0.3367], ["N", 0.0, 0.8333, 0.3367], ["N", 1.0, 0.3333, 0.3367], ["H", 0.3333, 1.0, 0.3166], ["H", 0.1667, 0.1667, 0.3166], ["H", 0.3333, 0.5, 0.3166], ["H", 0.5, 0.8333, 0.3166], ["H", 0.6667, 0.6667, 0.3166], ["H", 0.6667, 0.1667, 0.3166], ["H", 0.8333, 0.5, 0.3166], ["H", 0.0, 0.8333, 0.3166], ["H", 1.0, 0.3333, 0.3166], ["Ga", 0.9961, 0.4948, 0.9998], ["Ga", 0.1642, 0.8256, 0.9973], ["Ga", 0.001, 0.0051, 0.9956], ["Ga", 0.1676, 0.3319, 0.0005], ["Ga", 0.3359, 0.6676, 0.0015], ["Ga", 0.3341, 0.1633, 0.0005], ["Ga", 0.5019, 0.4987, 0.0017], ["Ga", 0.6671, 0.8329, 0.0015], ["Ga", 0.5026, 0.0012, 0.0022], ["Ga", 0.6679, 0.3365, 0.0001], ["Ga", 0.8344, 0.6667, 0.9989], ["Ga", 0.8332, 0.1661, 0.0019], ["N", 0.1648, 0.662, 0.0124], ["N", 0.3322, 0.9947, 0.0124], ["N", 0.166, 0.1644, 0.0124], ["N", 0.3361, 0.4997, 0.013], ["N", 0.5023, 0.8337, 0.0139], ["N", 0.4999, 0.332, 0.0132], ["N", 0.668, 0.6671, 0.0125], ["N", 0.835, 0.9991, 0.0125], ["N", 0.6681, 0.171, 0.0132], ["N", 0.8346, 0.5028, 0.0129], ["N", 0.9997, 0.8353, 0.0105], ["N", 0.0002, 0.3304, 0.0131], ["Ga", 0.1659, 0.6666, 0.051], ["Ga", 0.3323, 0.9987, 0.0511], ["Ga", 0.1657, 0.1656, 0.0508], ["Ga", 0.3334, 0.4997, 0.0516], ["Ga", 0.5003, 0.8332, 0.0521], ["Ga", 0.4998, 0.3326, 0.0516], ["Ga", 0.6675, 0.6669, 0.0515], ["Ga", 0.835, 0.9999, 0.0512], ["Ga", 0.6669, 0.1679, 0.0517], ["Ga", 0.8339, 0.5009, 0.0512], ["Ga", 0.0002, 0.8343, 0.0499], ["Ga", 0.0005, 0.3335, 0.0515], ["N", 0.0, 0.5, 0.064], ["N", 0.1667, 0.8333, 0.064], ["N", 0.0, 0.0, 0.064], ["N", 0.1667, 0.3333, 0.064], ["N", 0.3333, 0.6667, 0.064], ["N", 0.3333, 0.1667, 0.064], ["N", 0.5, 0.5, 0.064], ["N", 0.6667, 0.8333, 0.064], ["N", 0.5, 0.0, 0.064], ["N", 0.6667, 0.3333, 0.064], ["N", 0.8333, 0.6667, 0.064], ["N", 0.8333, 0.1667, 0.064], ["Ga", 0.0, 0.5, 0.1027], ["Ga", 0.1667, 0.8333, 0.1027], ["Ga", 0.0, 0.0, 0.1027], ["Ga", 0.1667, 0.3333, 0.1027], ["Ga", 0.3333, 0.6667, 0.1027], ["Ga", 0.3333, 0.1667, 0.1027], ["Ga", 0.5, 0.5, 0.1027], ["Ga", 0.6667, 0.8333, 0.1027], ["Ga", 0.5, 0.0, 0.1027], ["Ga", 0.6667, 0.3333, 0.1027], ["Ga", 0.8333, 0.6667, 0.1027], ["Ga", 0.8333, 0.1667, 0.1027], ["N", 0.1667, 0.6667, 0.1154], ["N", 0.3333, 1.0, 0.1154], ["N", 0.1667, 0.1667, 0.1154], ["N", 0.3333, 0.5, 0.1154], ["N", 0.5, 0.8333, 0.1154], ["N", 0.5, 0.3333, 0.1154], ["N", 0.6667, 0.6667, 0.1154], ["N", 0.8333, 1.0, 0.1154], ["N", 0.6667, 0.1667, 0.1154], ["N", 0.8333, 0.5, 0.1154], ["N", 0.0, 0.8333, 0.1154], ["N", 1.0, 0.3333, 0.1154], ["Ga", 0.1667, 0.6667, 0.1541], ["Ga", 0.3333, 1.0, 0.1541], ["Ga", 0.1667, 0.1667, 0.1541], ["Ga", 0.3333, 0.5, 0.1541], ["Ga", 0.5, 0.8333, 0.1541], ["Ga", 0.5, 0.3333, 0.1541], ["Ga", 0.6667, 0.6667, 0.1541], ["Ga", 0.8333, 1.0, 0.1541], ["Ga", 0.6667, 0.1667, 0.1541], ["Ga", 0.8333, 0.5, 0.1541], ["Ga", 0.0, 0.8333, 0.1541], ["Ga", 1.0, 0.3333, 0.1541], ["N", 0.0, 0.5, 0.1667], ["N", 0.1667, 0.8333, 0.1667], ["N", 0.0, 0.0, 0.1667], ["N", 0.1667, 0.3333, 0.1667], ["N", 0.3333, 0.6667, 0.1667], ["N", 0.3333, 0.1667, 0.1667], ["N", 0.5, 0.5, 0.1667], ["N", 0.6667, 0.8333, 0.1667], ["N", 0.5, 0.0, 0.1667], ["N", 0.6667, 0.3333, 0.1667], ["N", 0.8333, 0.6667, 0.1667], ["N", 0.8333, 0.1667, 0.1667], ["Ga", 0.0, 0.5, 0.2054], ["Ga", 0.1667, 0.8333, 0.2054], ["Ga", 0.0, 0.0, 0.2054], ["Ga", 0.1667, 0.3333, 0.2054], ["Ga", 0.3333, 0.6667, 0.2054], ["Ga", 0.3333, 0.1667, 0.2054], ["Ga", 0.5, 0.5, 0.2054], ["Ga", 0.6667, 0.8333, 0.2054], ["Ga", 0.5, 0.0, 0.2054], ["Ga", 0.6667, 0.3333, 0.2054], ["Ga", 0.8333, 0.6667, 0.2054], ["Ga", 0.8333, 0.1667, 0.2054], ["N", 0.1667, 0.6667, 0.2181], ["N", 0.3333, 1.0, 0.2181], ["N", 0.1667, 0.1667, 0.2181], ["N", 0.3333, 0.5, 0.2181], ["N", 0.5, 0.8333, 0.2181], ["N", 0.5, 0.3333, 0.2181], ["N", 0.6667, 0.6667, 0.2181], ["N", 0.8333, 1.0, 0.2181], ["N", 0.6667, 0.1667, 0.2181], ["N", 0.8333, 0.5, 0.2181], ["N", 0.0, 0.8333, 0.2181], ["N", 1.0, 0.3333, 0.2181], ["H", 0.3333, 1.0, 0.2383], ["H", 0.1667, 0.1667, 0.2383], ["H", 0.3333, 0.5, 0.2383], ["H", 0.5, 0.8333, 0.2383], ["H", 0.6667, 0.6667, 0.2383], ["H", 0.6667, 0.1667, 0.2383], ["H", 0.8333, 0.5, 0.2383], ["H", 0.0, 0.8333, 0.2383], ["H", 1.0, 0.3333, 0.2383], ["O", 0.7402, 0.2415, 0.7078], ["O", 0.683, 0.0006, 0.9222], ["N", 0.0617, 0.7319, 0.6454], ["O", 0.4707, 0.1066, 0.7258], ["Si", 0.6613, 0.7074, 0.8115], ["Zn", 0.1665, 0.9923, 0.9527], ["Zn", 0.8354, 0.3477, 0.8491], ["N", 0.2633, 0.2934, 0.8266], ["Si", 0.5666, 0.9628, 0.8983], ["Zn", 0.0439, 0.1134, 0.6633], ["Zn", 0.3506, 0.3555, 0.6108], ["Zn", 0.889, 0.31, 0.9412], ["O", 0.6519, 0.4814, 0.9194], ["O", 0.8053, 0.1391, 0.965], ["Zn", 0.65, 0.8097, 0.7508], ["Zn", 0.0024, 0.6634, 0.6094], ["N", 0.1414, 0.5692, 0.9169], ["O", 0.2592, 0.8248, 0.6929], ["Zn", 0.9773, 0.884, 0.8855], ["N", 0.907, 0.2181, 0.8436], ["O", 0.6329, 0.6854, 0.778], ["O", 0.3411, 0.1747, 0.594], ["Zn", 0.0732, 0.6663, 0.8682], ["Zn", 0.945, 0.9702, 0.713], ["Zn", 0.8937, 0.2422, 0.6807], ["Zn", 0.2642, 0.4376, 0.6673], ["O", 0.3281, 0.2046, 0.7617], ["Zn", 0.2793, 0.741, 0.6608], ["O", 0.3507, 0.6737, 0.9651], ["N", 0.5219, 0.6664, 0.8306], ["Zn", 0.3061, 0.8452, 0.6066], ["N", 0.2786, 0.0022, 0.8078], ["O", 0.3361, 0.1616, 0.9643], ["Zn", 0.0608, 0.1911, 0.9351], ["N", 0.3541, 0.0819, 0.8671], ["Zn", 0.1763, 0.5103, 0.9505], ["Zn", 0.9208, 0.889, 0.7807], ["Zn", 0.3903, 0.8884, 0.7252], ["O", 0.5298, 0.4915, 0.5911], ["N", 0.0384, 0.0505, 0.866], ["Zn", 0.8039, 0.4183, 0.7251], ["N", 0.67, 0.5992, 0.6917], ["Zn", 0.9242, 0.7906, 0.6527], ["O", 0.606, 0.1076, 0.8838], ["Zn", 0.0901, 0.745, 0.7161], ["O", 0.6668, 0.8482, 0.9632], ["N", 0.1845, 0.067, 0.6503], ["O", 0.0338, 0.0775, 0.7948], ["O", 0.7596, 0.7608, 0.6348], ["N", 0.9987, 0.4964, 0.5959], ["Zn", 0.625, 0.7249, 0.8935], ["O", 0.5459, 0.2398, 0.7994], ["Zn", 0.9579, 0.9983, 0.8316], ["O", 0.8596, 0.0512, 0.6877], ["O", 0.5285, 0.0551, 0.8331], ["Si", 0.5276, 0.1435, 0.86], ["O", 0.5602, 0.0299, 0.6827], ["Zn", 0.3524, 0.8568, 0.9485], ["Zn", 0.5185, 0.2749, 0.76], ["Si", 0.3397, 0.436, 0.8956], ["O", 0.8067, 0.7933, 0.906], ["O", 0.6793, 0.4805, 0.6324], ["N", 0.6431, 0.3201, 0.8566], ["O", 0.673, 0.3619, 0.5875], ["O", 0.3354, 0.3968, 0.7068], ["O", 0.1558, 0.1168, 0.7116], ["Zn", 0.5997, 0.4035, 0.8855], ["Zn", 0.6008, 0.0303, 0.6461], ["O", 0.2021, 0.4298, 0.8802], ["O", 0.5333, 0.9927, 0.9658], ["Si", 0.7948, 0.7963, 0.6035], ["O", 0.8629, 0.935, 0.7481], ["O", 0.9865, 0.4677, 0.9641], ["N", 0.7101, 0.4157, 0.7563], ["O", 0.0863, 0.7997, 0.898], ["Zn", 0.3982, 0.4759, 0.8326], ["Zn", 0.4498, 0.7713, 0.8464], ["O", 0.9806, 0.4694, 0.8747], ["N", 0.4062, 0.8858, 0.9122], ["N", 0.9701, 0.2681, 0.9109], ["Zn", 0.7084, 0.5646, 0.7725], ["O", 0.8546, 0.1724, 0.5902], ["Zn", 0.4862, 0.6496, 0.9448], ["Si", 0.1747, 0.2753, 0.7142], ["Zn", 0.6404, 0.0422, 0.7594], ["Zn", 0.964, 0.1557, 0.7638], ["Zn", 0.2881, 0.9402, 0.8935], ["O", 0.4888, 0.9919, 0.5891], ["O", 0.675, 0.3688, 0.9643], ["Zn", 0.8579, 0.8458, 0.9412], ["N", 0.5644, 0.8928, 0.7326], ["O", 0.208, 0.8706, 0.743], ["O", 0.8908, 0.4832, 0.8126], ["Si", 0.6698, 0.4977, 0.9503], ["O", 0.876, 0.3685, 0.6565], ["O", 0.5899, 0.8664, 0.877], ["O", 0.4044, 0.4148, 0.6478], ["Zn", 0.2485, 0.1721, 0.8571], ["Si", 0.838, 0.6623, 0.6974], ["Zn", 0.9963, 0.5592, 0.6652], ["O", 0.0038, 0.7309, 0.8394], ["O", 0.1547, 0.8578, 0.5915], ["Zn", 0.2443, 0.1696, 0.7966], ["Zn", 0.1479, 0.0157, 0.6127], ["O", 0.2684, 0.3052, 0.9165], ["Zn", 0.3622, 0.2108, 0.6622], ["O", 0.3402, 0.6904, 0.5922], ["Zn", 0.2711, 0.0713, 0.734], ["O", 0.6517, 0.2036, 0.6286], ["O", 0.7988, 0.6505, 0.9615], ["Zn", 0.9394, 0.1483, 0.8781], ["N", 0.8168, 0.6597, 0.5913], ["Si", 0.0677, 0.4308, 0.896], ["Zn", 0.0803, 0.694, 0.9308], ["Si", 0.6713, 0.9953, 0.9537], ["Zn", 0.168, 0.9078, 0.6705], ["Zn", 0.0934, 0.2861, 0.8323], ["Zn", 0.7996, 0.3478, 0.7814], ["N", 0.1722, 0.8254, 0.96], ["N", 0.8081, 0.1787, 0.7766], ["N", 0.7287, 0.5939, 0.8146], ["O", 0.5241, 0.5005, 0.9631], ["Zn", 0.6843, 0.3407, 0.6563], ["O", 0.2039, 0.5508, 0.65], ["Zn", 0.6829, 0.9711, 0.7033], ["Si", 0.8722, 0.0752, 0.6127], ["N", 0.5312, 0.2697, 0.6819], ["Si", 0.9053, 0.6394, 0.8145], ["O", 0.7904, 0.8684, 0.813], ["O", 0.9768, 0.1786, 0.6346], ["O", 0.0985, 0.2913, 0.6862], ["Si", 0.4571, 0.0686, 0.8043], ["N", 0.4397, 0.6027, 0.9084], ["Zn", 0.6261, 0.3979, 0.8238], ["O", 0.1845, 0.3473, 0.9642], ["Zn", 0.8146, 0.1405, 0.812], ["O", 0.66, 0.7902, 0.5879], ["O", 0.972, 0.7409, 0.7876], ["N", 0.9617, 0.8307, 0.6921], ["O", 0.2806, 0.7625, 0.859], ["N", 0.9255, 0.575, 0.7041], ["Si", 0.6757, 0.4982, 0.6011], ["N", 0.9373, 0.9667, 0.5974], ["O", 0.4317, 0.4085, 0.8742], ["Zn", 0.5128, 0.1684, 0.6035], ["Zn", 0.1835, 0.8737, 0.7801], ["Zn", 0.6061, 0.5755, 0.6549], ["O", 0.4221, 0.8607, 0.6365], ["N", 0.0053, 0.0165, 0.9569], ["Zn", 0.5348, 0.8386, 0.6073], ["Zn", 0.8567, 0.3301, 0.6154], ["O", 0.7175, 0.9761, 0.6254], ["Zn", 0.5162, 0.419, 0.7013], ["Zn", 0.1735, 0.5125, 0.6109], ["Zn", 0.3229, 0.6932, 0.8994], ["O", 0.0951, 0.2855, 0.7395], ["Zn", 0.3476, 0.3245, 0.9502], ["Si", 0.572, 0.1623, 0.6996], ["O", 0.2038, 0.3667, 0.5933], ["Zn", 0.2438, 0.9069, 0.8409], ["O", 0.4797, 0.9843, 0.7812]]}, "definitions": "The barrier for holes is the channel's valence edge less the insulator's, and that for electrons is the insulator's conduction edge less the channel's. By our own rule, the glass's valence edge passes over one filled level for every 20 anions, which in oxides usually puts it 0.2 to 0.7 eV under the highest, and with nitrogen can put it further. Its conduction edge passes over up to as many empty levels that are spread over fewer than ten atoms.", "run_times": ["r²SCAN and HSE06 on the channel's crystal (4 atoms): 11 s on 16 vCPUs (Intel Xeon).", "melt, quench and vibrations of the glass with PET-MAD, 6 runs (143 atoms): 1,059 to 3,430 s each on 4 vCPUs (AMD EPYC, Intel Xeon).", "r²SCAN relaxation of the glass in the DFT code, 6 runs (143 atoms): 361 to 1,495 s each on 16 vCPUs (Intel Xeon).", "levels of the glass in the DFT code, once with HSE06 and twice with dielectric-dependent PBE0, 6 runs (143 atoms): 1,026 to 1,611 s each on 16 vCPUs (Intel Xeon).", "melt and quench of the insulator on the channel with PET-MAD, 10 runs (329 atoms): 772 to 2,306 s each on 16 vCPUs (AMD EPYC, Intel Xeon).", "r²SCAN relaxation of the stack in the DFT code, 10 runs (419 atoms): 436 to 1,204 s each on 16 vCPUs (Intel Xeon)."]}